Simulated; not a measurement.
{"formula": "KCoI3", "space_group": "P6_3/mmc", "property": "relaxed structure and formation energy", "method": {"name": "r²SCAN+U+rVV10 (U = 2.3 eV on Co)", "program": "our DFT code", "known_error": "On oxides and halides with a U in our tests, it missed measured formation enthalpies by 0.03 eV per atom and volumes by 2% on average. Its competing phases and elements may have used any of our builds. Put on one zero, their energies agreed within 0.13 meV per atom in nine of ten, but about one magnetic run in fifty ended in another state."}, "notes": ["A learned potential took the relaxation's first steps, and DFT finished it. No distortion of lower symmetry was looked for, except any that an order of spins or orbitals brings, so the crystal may be unstable against one.", "The values with spin–orbit coupling rest on a further run, with no atom moved and the spins started along c. All the others leave it out. In our tests on six compounds, our DFT code and VASP differed by 0.01 eV per atom on average in the coupling's effect on the formation energy.", "The hull is built from a list of measured and predicted phases of these elements, in the same method. Most of those were relaxed by a learned potential and then loosely by DFT, which in a few left the potential's cell as it was.", "The energies of the metals with a U, and of O₂, F₂ and Cl₂, each have a shift that is fitted to measured formation enthalpies.", "The formation energy is relative to bcc K, Co's fitted energy and solid I₂.", "Our list of phases has no other structure of this formula, so none was compared.", "Its gap is called direct or indirect in the zone of the magnetic cell, which is twice as large as the crystal's primitive cell and folds its bands.", "In our tests on five chlorides and bromides, the gap in r²SCAN with a U was up to 1.5 eV too narrow.", "With spin–orbit coupling a gap in r²SCAN+U+rVV10 is usually too narrow, so it needn't be nearer the real one than the gap without.", "r²SCAN+U+rVV10 can choose the wrong magnetic order, or give one to a crystal that really has none."], "caution": "Some of these results are doubtful; see the notes after them.", "structure": {"cell": {"a": 7.908, "c": 6.64}, "sites": [["K", "2c", "1/3", "2/3", 0.25], ["Co", "2a", 0, 0, 0], ["I", "6h", 0.8345, 0.669, 0.25]], "relaxed_in": "r²SCAN+U+rVV10 (U = 2.3 eV on Co)", "before_relaxation": {"source": "a guess, made by putting other elements into a structure that a learned potential had relaxed, and scaling its cell", "space_group": "P6_3/mmc", "cell": {"a": 7.985, "c": 6.639}, "sites": [["K", "2c", "1/3", "2/3", 0.25], ["Co", "2a", 0, 0, 0], ["I", "6h", 0.8397, 0.6794, 0.25]]}}, "values": {"formation_energy_eV_per_atom": -0.776, "energy_above_hull_meV_per_atom": 71, "band_gap_eV": 1.9, "gap_is_direct": true, "least_direct_gap_eV": 1.9, "density_g_per_cm3": 4.42, "volume_Å3_per_atom": 35.97, "magnetic_order": "antiferromagnetic", "kind_of_order_is_decided_in_this_method": true, "net_moment_μB_per_formula_unit": 0.0, "formation_energy_with_spin_orbit_eV_per_atom": -0.761, "band_gap_with_spin_orbit_eV": 1.79, "dimensions_of_bonding": 3, "is_polar": false, "nearest_neighbours_Å": {"Co–I": 2.81, "K–I": 3.95}, "neighbours": {"K": "12 I (6 at 3.95 and 6 at 4.04 Å) [KI₁₂ anticuboctahedron]", "Co": "6 I at 2.81 Å [CoI₆ octahedron]", "I": "2 Co at 2.81 Å (72° apart) and 4 K (2 at 3.95 and 2 at 4.04 Å)"}, "shortest_distances_of_other_pairs_Å": {"Co–Co": 3.32}, "lowest_mixture_of_other_formulas": [{"formula": "K2CoI4", "space_group": "P2_1/m", "share_of_atoms": 0.7, "formation_energy_eV_per_atom": -1.092, "structure_is_from": "the Materials Project"}, {"formula": "CoI2", "space_group": "P-3m1", "share_of_atoms": 0.3, "formation_energy_eV_per_atom": -0.276, "structure_is_from": "the Materials Project"}], "energy_above_that_mixture_meV_per_atom": 71}, "notes_on_the_results": {"notes": ["Through its 6 I, Co shares faces with 2 Co. That count leaves out K.", "In rougher runs, whose k-points may differ, another magnetic order lies only 0.8 meV per Co above the one that is given, and has a gap in r²SCAN+U+rVV10 that is about 0.6 eV narrower.", "Occupations of the d shells' natural orbitals, out of 1 for each spin, with U = 2.3 eV on Co: Co, majority 1.00 × 5 and minority 0.99 × 2, 0.18 × 2, 0.04.", "The electrons with a U may settle in several states, and this is the lowest that a search found in this cell.", "Its band edges weren't searched for again with spin–orbit coupling, so its gap with that may be too wide."]}, "run_times": {"relaxation_and_ground_state": ["The learned potential PET-OMat, first guess at the structure, which DFT may not use (10 atoms): 9 s on 4 vCPUs (AMD EPYC).", "Our DFT code, r²SCAN+U+rVV10 single point, 12 runs: from 8 s (10 atoms, 3×3×3 k-mesh, light settings) to 35 s (10 atoms, 36 k-points, spin-polarised) on 4 vCPUs (Intel Xeon), summing to 4.4 min.", "Our DFT code, r²SCAN+U+rVV10 single point, 3 runs (20 atoms, spin-polarised, light settings): from 16 s (24 k-points) to 30 s (32 k-points) on 16 vCPUs (Intel Xeon), summing to 65 s.", "Our DFT code, r²SCAN+U+rVV10 search for the lowest filling of the orbitals, 2 runs (spin-polarised, light settings): 82 s (10 atoms, 12 k-points) and 82 s (20 atoms, 4 k-points) on 4 vCPUs (Intel Xeon).", "Our DFT code, r²SCAN+U+rVV10 relaxation, 4 runs (spin-polarised): from 12 s (10 atoms, 36 k-points, 6 steps) to 2.2 min (20 atoms, 108 k-points, 5 steps) on 16 vCPUs (Intel Xeon), summing to 3.1 min.", "Our DFT code, r²SCAN+U+rVV10 single point with band energies, 3 runs (20 atoms, spin-polarised): from 20 s (8 k-points, bands at 9 k-points) to 91 s (108 k-points, bands at 36 k-points) on 16 vCPUs (Intel Xeon), summing to 2.6 min.", "Our DFT code, r²SCAN+U+rVV10+SOC single point with band energies (20 atoms, 8 k-points, bands at 9 k-points): 1.9 min on 16 vCPUs (Intel Xeon).", "Together these used 2.8 vCPU-hours."]}}